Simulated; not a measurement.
{"formula": "Ta2Pt3S8", "space_group": "Pbam", "property": "surface energy and band edges", "of": {"face": "(0 1 0)", "termination": "S, with Pt at 0.94 Å and S at 1.93 Å beneath it as cut"}, "method": {"name": "r²SCAN on a slab, with HSE06 for the band edges that are marked so", "program": "dft", "known_error": "In our tests on ten faces, ionisation energies were on average 0.4 eV off in HSE06 and 0.8 in r²SCAN, and up to 1.1 and 1.7 too low (MgO), and seven faces' affinities 0.3 and 0.4 eV off on average, and up to 0.9 and 1.2; the surface energy is untested."}, "notes": ["The cut isn't flat, but goes round some atoms.", "The cut breaks 5.4 Pt–S (2.52 Å) bonds per nm², for the two new faces together.", "The slab is bare and stoichiometric. A learned potential (PET-OMat) chose its cut and starting positions, from which r²SCAN relaxed it, with its middle held. A reconstruction may have been missed.", "The values leave out spin–orbit coupling."], "caution": "Some of these results are doubtful; see the notes after them.", "values": {"surface_energy_J_per_m2": 0.25, "ionisation_energy_eV": 5.79, "electron_affinity_eV": 4.9, "ionisation_energy_hse06_eV": 6.1, "electron_affinity_hse06_eV": 4.85, "gap_at_face_eV": 0.89, "tensile_surface_stress_averaged_over_directions_N_per_m": 0.1, "outer_atoms_move_out_from_slab_middle_A": {"S": 0.03}}, "structure": {"cell": {"a": 10.618, "b": 14.634, "c": 3.46}, "sites": [["Pt", "2a", 0, 0, 0], ["Pt", "4g", 0.1416, 0.2751, 0], ["Ta", "4h", 0.199, 0.8761, 0.5], ["S", "4g", 0.0321, 0.8427, 0], ["S", "4g", 0.2204, 0.9982, 0], ["S", "4h", 0.0703, 0.372, 0.5], ["S", "4h", 0.2362, 0.7107, 0.5]], "relaxed_in": "r²SCAN", "starting_structure": "a calculated one from the Materials Project", "slab": {"atoms": 52, "thickness_A": 29.3, "surface_cell": {"a": 3.46, "b": 10.62, "gamma": 90.0}}}, "ground_state": {"method": "r²SCAN", "program": "dft", "energy_above_hull_meV_per_atom": 0, "magnetic_order": "none"}, "notes_on_the_results": {"notes": ["Those differ slightly, which adds to the error of any difference between the runs, and can by itself fail a check.", "The remaining notes are on the crystal's structure and ground state.", "At its size, the gap in r²SCAN is typically 20 to 40% too narrow, by our tests, and can be under half the real one."]}, "run_times": {"this_property": ["The learned potential PET-OMat, first guess at the structure, which DFT may not use (26 atoms): 10 s on 4 vCPUs (AMD EPYC).", "The learned potential PET-OMat, screening and relaxations of candidate slabs, 4 runs: from 79 s (at most 128 atoms, 1 face) to 11 min (at most 128 atoms, 12 faces) on 16 vCPUs, summing to 20 min.", "r²SCAN relaxation in a fixed cell, 6 runs (cell with vacuum): from 34 s (26 atoms, 21 k-points, 7 steps) to 79 s (52 atoms, 21 k-points, 6 steps) on 16 vCPUs, summing to 5.2 min.", "r²SCAN single point, 9 runs: from 11 s (26 atoms, 72 k-points) to 94 s (78 atoms, 18 k-points, cell with vacuum) on 16 vCPUs, summing to 4.8 min.", "r²SCAN single point, 3 runs (26 atoms, cell with vacuum): from 37 s (10 k-points) to 74 s (18 k-points) on 4 vCPUs (Intel Xeon), summing to 2.6 min.", "r²SCAN single point with band energies, 3 runs (cell with vacuum): from 51 s (52 atoms, 18 k-points, bands at 23 k-points) to 64 s (78 atoms, 18 k-points, bands at 16 k-points) on 16 vCPUs (AMD EPYC), summing to 2.9 min.", "r²SCAN single point with band energies, 2 runs (26 atoms, bands at 1 k-point): 28 s (32 k-points) and 28 s (42 k-points) on 4 vCPUs (Intel Xeon).", "HSE06 single point with band energies (26 atoms, 32 k-points, bands at 1 k-point): 51 s on 32 vCPUs (AMD EPYC).", "HSE06 single point (26 atoms, 32 k-points): 2.6 min on 32 vCPUs (AMD EPYC).", "HSE06 single point, 3 runs (cell with vacuum): from 91 s (26 atoms, 10 k-points) to 3.0 min (52 atoms, 5 k-points) on 16 vCPUs, summing to 6.2 min.", "Together these used 12 vCPU-hours.", "These runs were for 3 cuts of its faces together."]}}